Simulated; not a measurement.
{"formula": "PtSe0.229S1.771", "space_group": "P-3m1", "property": "random alloy", "of": {"alloy": "Pt(Se1-xSx)2", "x": 0.886}, "method": {"name": "r²SCAN+rVV10 on a special quasirandom cell of 105 atoms, at 0 K and without the entropy of mixing; the gap is HSE06's without spin–orbit coupling, self-consistent on one k-point, plus what a dense mesh adds in the end members, and with degenerate band edges averaged", "program": "The DFT code, and icet 4.0 for the arrangement", "known_error": "In our tests on nine compounds of Pd, Pt or Ir without moments, none an oxide, fluoride or chloride, HSE06 missed the measured gap by 0.3 eV on average, either way."}, "notes": ["A point with no name holds a band edge of an end member, and in the alloy may lie on a valley's slope.", "The distances are means over each shared site's 3 nearest atoms.", "Coordinates of k are in the reciprocal axes of the conventional cell."], "structure": {"cell": {"a": 3.57, "c": 5.17}, "sites": [["Pt", "1a", 0, 0, 0], [{"Se": 0.114, "S": 0.886}, "2d", "1/3", "2/3", 0.2391]], "relaxed_in": "r²SCAN+rVV10", "starting_structure": "one between the relaxed PtSe2 and PtS2, both begun in the structure of PtSe2, which is a measured one from the Crystallography Open Database"}, "values": {"band_gap_eV": 1.09, "band_gap_with_spin_orbit_eV": 1.14, "gap_type": "indirect", "valence_top_at": "Γ", "conduction_bottom_at": "near k = (0, 0.29, 0.3)", "least_direct_gap_eV": 1.61, "gaps_to_the_conduction_edge_at_other_points_eV": {"near k = (0.28, 0.33, 0.05)": 1.29, "near k = (0.11, 0.17, 0.45)": 1.32}, "bowing_at_this_x_eV": null, "end_members_gaps_in_this_structure_eV": {"PtS2": 1.22}, "mixing_energy_meV_per_atom": 3.2, "interaction_parameter_eV_per_shared_site": 0.047, "formation_energy_eV_per_atom": -0.44, "density_g_per_cm3": 7.85, "volume_Å3_per_atom": 19.02, "volume_above_vegards_law_percent": 0.4, "mean_nearest_neighbour_distances_Å": {"Pt–Se": 2.49, "Pt–S": 2.39}}, "ground_state": {"method": "r²SCAN+rVV10", "program": "dft", "energy_above_hull_meV_per_atom": 3}, "notes_on_the_results": {"notes": ["The gap with spin–orbit coupling is HSE06's, plus the 0.05 eV that the coupling adds to r²SCAN+rVV10's gap in this cell.", "The bowing has no value, since PtSe2 has no gap in this structure.", "The structure is the supercell's average, in PtSe2's symmetry, and the atoms lie up to 0.17 Å from its sites. A learned potential took the relaxation's first steps, and DFT finished it.", "The formation energy is relative to fcc Pt, orthorhombic S₈ and trigonal Se."]}, "run_times": {"this_property": ["r²SCAN+rVV10 single point, 4 runs (3 atoms): from 4 s (700 k-points, light settings) to 6 s (700 k-points, spin-polarised, light settings) on 4 vCPUs, summing to 21 s.", "r²SCAN+rVV10 relaxation, 3 runs (3 atoms): from 8 s (288 k-points, 8 steps) to 38 s (3,888 k-points, 6 steps) on 4 vCPUs (Intel Xeon), summing to 65 s.", "r²SCAN+rVV10 single point with band energies, 3 runs (3 atoms, 864 k-points): from 6 s (bands at 14 k-points) to 18 s (bands at 1,251 k-points) on 4 vCPUs, summing to 34 s.", "r²SCAN+rVV10 single point with density of states (3 atoms, 2,673 k-points): 13 s on 4 vCPUs (Intel Xeon 6975P-C).", "r²SCAN+rVV10+SOC single point with density of states (3 atoms, 2,673 k-points): 25 s on 4 vCPUs (Intel Xeon 6975P-C).", "r²SCAN+rVV10+SOC single point with band energies (3 atoms, 2,673 k-points, bands at 11 k-points): 55 s on 4 vCPUs (Intel Xeon Platinum 8259CL).", "The learned potential PET-MAD, first guess at the structure, which DFT may not use (3 atoms): 12 s on 4 vCPUs (AMD EPYC).", "r²SCAN+rVV10 single point, 6 runs (3 atoms): from 6 s (864 k-points) to 13 s (280 k-points) on 4 vCPUs (Intel Xeon), summing to 57 s.", "r²SCAN+rVV10 relaxation, 5 runs (3 atoms): from 8 s (240 k-points, 7 steps) to 16 s (384 k-points, 6 steps) on 4 vCPUs (Intel Xeon), summing to 57 s.", "r²SCAN+rVV10 relaxation (105 atoms, 2×2×2 k-mesh, 5 steps): 3.1 min on 16 vCPUs (Intel Xeon).", "r²SCAN+rVV10 single point with band energies, 4 runs (3 atoms): from 5 s (450 k-points, bands at 31 k-points) to 8 s (450 k-points, bands at 232 k-points) on 4 vCPUs (Intel Xeon), summing to 26 s.", "r²SCAN+rVV10 single point with band energies (105 atoms, 1 k-point, bands at 19 k-points): 2.9 min on 16 vCPUs (Intel Xeon).", "The learned potential PET-MAD, relaxations of the shaken end members, with the choice of their supercell (105 atoms): 74 s on 4 vCPUs (AMD EPYC).", "HSE06 single point with band energies, 3 runs (3 atoms, bands at 5 k-points): from 8 s (288 k-points) to 26 s (245 k-points) on 16 vCPUs, summing to 48 s.", "icet and the learned potential PET-MAD, search for a special quasirandom structure, and its relaxation to start DFT from (105 atoms): 39 s on 4 vCPUs (AMD EPYC).", "r²SCAN+rVV10+SOC single point with band energies (3 atoms, 35 k-points, bands at 5 k-points): 11 s on 4 vCPUs (Intel Xeon).", "r²SCAN+rVV10+SOC single point with band energies (105 atoms, 1 k-point, bands at 2 k-points): 3.0 min on 16 vCPUs (Intel Xeon).", "HSE06 single point with unfolded bands (105 atoms, 1 k-point, bands at 5 k-points): 57 min on 32 vCPUs (Intel Xeon).", "Together these used 33 vCPU-hours.", "Of these, the runs added for a random alloy's supercell (methods run: r²SCAN+rVV10, a learned potential, HSE06, r²SCAN+rVV10+SOC) used 33 vCPU-hours.", "A calculation may also rest on runs that weren't added for it.", "Its runs, timed or not, include those on its pure end members."]}}